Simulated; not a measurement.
{"formula": "SrScSb", "space_group": "P4/nmm", "property": "plasma frequency and Fermi velocity", "method": {"name": "r²SCAN+rVV10", "program": "The DFT code and BoltzTraP2 26.3.1", "known_error": "In our tests on 28 metals, its plasma frequencies missed the measured ones by 13% in the median and were mostly too high, most of all in the magnets Fe and FeSn, at 1.7 and 2.6 times the measured."}, "notes": ["BoltzTraP2 interpolated the bands from 126 irreducible k-points. The sums over the Fermi surface are at 300 K, without spin–orbit coupling. The plasma frequency is Drude's, unscreened. All electrons are taken to have one mean free path λ, which isn't calculated. Correlations that make electrons heavier are left out.", "These are the figures of the magnetic order that is given, and can change much with that order.", "The remaining notes are on the crystal's structure and ground state.", "r²SCAN+rVV10 can give a metal moments that are too large, or that the real one lacks, and can choose the wrong order."], "structure": {"origin_choice": 2, "cell": {"a": 4.599, "c": 8.46}, "sites": [["Sr", "2c", 0.25, 0.25, 0.3492], ["Sc", "2a", 0.75, 0.25, 0], ["Sb", "2c", 0.25, 0.25, 0.7603]], "relaxed_in": "r²SCAN+rVV10", "starting_structure": "a calculated one from the Alexandria database"}, "values": {"plasma_frequency_eV": 1.96, "rms_fermi_velocity_1e5_m_per_s": 2.72, "resistivity_times_mean_free_path_1e-16_ohm_m2": 40.2, "lowest_plasma_frequency_eV": 1.24, "highest_plasma_frequency_eV": 2.23, "resistivity_times_mean_free_path_along_best_axis_1e-16_ohm_m2": 32.6, "resistivity_times_mean_free_path_along_worst_axis_1e-16_ohm_m2": 74.7, "spin_polarisation_of_current_percent": 38}, "ground_state": {"method": "r²SCAN+rVV10", "program": "dft", "energy_above_hull_meV_per_atom": 60, "magnetic_order": "ferromagnetic"}, "notes_on_the_results": {"notes": ["The plasma frequency is 2.23 eV in the ab plane and 1.24 along c, with a root mean square of 1.96.", "The resistivity times λ is 32.6 × 10⁻¹⁶ Ω m² in the ab plane and 74.7 along c, with a harmonic mean of 40.2.", "The mean plasma frequency is 1.63 eV for the majority spin and 1.09 eV for the minority spin, which add in squares. In these sums the two spins have 0.21 and 0.38 states per eV and atom, with root-mean-square velocities of 3.78 and 1.90 × 10⁵ m/s. With one relaxation time, the current's spin polarisation is 38%, in favour of the majority spin."]}, "run_times": {"this_property": ["r²SCAN+rVV10 single point with band energies, 3 runs (6 atoms, 512 k-points, spin-polarised): from 23 s (bands at 126 k-points) to 29 s (bands at 320 k-points) on 16 vCPUs (Intel Xeon), summing to 78 s.", "BoltzTraP2, band interpolation and Boltzmann transport, 2 runs (6 atoms, 8 bands): 3 s (50 irreducible k-points) and 3 s (126 irreducible k-points) on 4 vCPUs (AMD EPYC).", "Together these used 21 vCPU-minutes."]}}